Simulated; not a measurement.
{"formula": "Sr3In2F12", "space_group": "P4/mbm", "property": "relaxed structure and formation energy", "method": {"name": "r²SCAN", "program": "dft", "known_error": "On oxides and halides in our tests, it missed measured formation enthalpies by 0.07 eV per atom and volumes by 1% on average. Its competing phases and elements may have used any of our builds. Put on one zero, their energies agreed within 0.13 meV per atom in nine of ten, but about one magnetic run in fifty ended in another state."}, "notes": ["A learned potential took the relaxation's first steps, and DFT finished it. No distortion of lower symmetry was looked for, except any that an order of spins or orbitals brings, so the crystal may be unstable against one.", "The hull is built from a list of measured and predicted phases of these elements, in the same method. Most of those were relaxed by a learned potential and then loosely by DFT, which in a few left the potential's cell as it was.", "A label such as Sr1 counts that element's sites, in the structure's order.", "The formation energy is relative to fcc Sr (ferromagnetic in r²SCAN, unlike the real metal; the moments lower that metal by about 8 meV per Sr atom), tetragonal In and F₂ molecules.", "Our list of phases has no other structure of this formula, so none was compared.", "The gap of a halide in r²SCAN is typically 25 to 35% too narrow, by our tests."], "values": {"formation_energy_eV_per_atom": -3.582, "energy_above_hull_meV_per_atom": 16, "cohesive_energy_eV_per_atom": 4.8, "band_gap_eV": 5.72, "gap_is_direct": false, "least_direct_gap_eV": 5.74, "density_g_per_cm3": 5.27, "volume_Å3_per_atom": 13.34, "magnetic_order": "none", "dimensions_of_bonding": 3, "is_polar": false, "nearest_neighbours_Å": {"In–F": 2.1, "Sr–F": 2.5}, "neighbours": {"Sr1": "8 F at 2.50 Å [SrF₈ cube; 4 more F at 3.30 Å]", "Sr2": "12 F at 2.69 to 2.74 Å", "In": "7 F (4 at 2.10, 2 at 2.18 and 1 at 2.19 Å)", "F1": "2 In at 2.18 Å (107° apart) and 2 Sr at 2.71 Å", "F2": "1 In at 2.19 Å and 2 Sr at 2.73 Å", "F3": "1 In at 2.10 Å and 3 Sr (1 at 2.50, 1 at 2.69 and 1 at 2.74 Å)"}, "shortest_distances_of_other_pairs_Å": {"In–In": 3.49, "Sr–In": 3.55}, "lowest_mixture_of_other_formulas": [{"formula": "Sr2InF7", "space_group": "P2_1/c", "share_of_atoms": 0.882, "formation_energy_eV_per_atom": -3.703, "structure_is_from": "the Materials Project"}, {"formula": "InF3", "space_group": "R-3c", "share_of_atoms": 0.118, "formation_energy_eV_per_atom": -2.804, "structure_is_from": "the Materials Project"}], "energy_above_that_mixture_meV_per_atom": 16}, "structure": {"cell": {"a": 9.121, "c": 5.453}, "sites": [["Sr", "2a", 0, 0, 0], ["Sr", "4h", 0.1786, 0.6786, 0.5], ["In", "4g", 0.3647, 0.8647, 0], ["F", "4f", 0, 0.5, 0.2384], ["F", "4g", 0.1949, 0.6949, 0], ["F", "16l", 0.0587, 0.2162, 0.264]], "relaxed_in": "r²SCAN", "before_relaxation": {"source": "a calculated one from the Open Quantum Materials Database", "space_group": "P4/mbm", "cell": {"a": 8.945, "c": 5.359}, "sites": [["Sr", "2a", 0, 0, 0], ["Sr", "4h", 0.1798, 0.6798, 0.5], ["In", "4g", 0.3651, 0.8651, 0], ["F", "4f", 0, 0.5, 0.2507], ["F", "4g", 0.1885, 0.6885, 0], ["F", "16l", 0.0598, 0.2127, 0.2697]]}}, "notes_on_the_results": {"notes": ["Through its 8 F, Sr1 shares edges with 8 Sr and 4 In. Through its 12 F, Sr2 shares faces with 2 In, edges with 9 Sr and 4 In, and corners with 2 Sr. Through its 7 F, In shares faces with 2 Sr, and edges with 6 Sr and 1 In.", "No moments survive from a start with parallel spins.", "The band gap is indirect, from a point near k = (0.25, 0.25, 0.5) to Γ. The least direct gap lies at Γ. Here k is in the reciprocal axes of the conventional cell."]}, "run_times": {"relaxation_and_ground_state": ["The learned potential PET-MAD, first guess at the structure, which DFT may not use (34 atoms): 11 s on 4 vCPUs (AMD EPYC).", "r²SCAN single point, 2 runs (34 atoms): 25 s (24 k-points, spin-polarised) and 26 s (80 k-points) on 4 vCPUs (AMD EPYC).", "r²SCAN relaxation (34 atoms, 24 k-points, 5 steps): 13 s on 16 vCPUs (AMD EPYC).", "r²SCAN single point with band energies, 2 runs (34 atoms, 24 k-points): 11 s (bands at 13 k-points) and 14 s (bands at 24 k-points) on 16 vCPUs (AMD EPYC).", "Together these used 14 vCPU-minutes."]}}